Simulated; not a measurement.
{"formula": "La2CuSbS5", "space_group": "Ima2", "property": "relaxed structure and formation energy", "method": {"name": "r²SCAN", "program": "dft", "known_error": "On compounds other than oxides and halides in our tests, it missed measured formation enthalpies by 0.06 eV per atom and volumes by 1.6% on average. Its competing phases and elements may have used one too. Put on one zero, their energies agreed within 0.13 meV per atom in nine of ten, but about one magnetic run in fifty ended in another state."}, "notes": ["A learned potential took the relaxation's first steps, and DFT finished it. No distortion of lower symmetry was looked for, except any that an order of spins or orbitals brings, so the crystal may be unstable against one.", "The values with spin–orbit coupling rest on a further run, with no atom moved. All the others leave it out.", "The hull is built from a list of measured and predicted phases of these elements, in the same method. Most of those were relaxed by a learned potential and then loosely by DFT, which in a few left the potential's cell as it was.", "In our tests the cohesive energies of 22 transition metals missed by 0.4 eV per atom on average, and a compound carries its elements' errors in proportion.", "A label such as La1 counts that element's sites, in the structure's order.", "Our list of phases has no other structure of this formula, so none was compared.", "r²SCAN puts Cu's and Ag's filled d levels too high, so such a compound's gap is typically 0.6 to 1.1 eV too narrow, and can close."], "values": {"formation_energy_eV_per_atom": -1.541, "energy_above_hull_meV_per_atom": 2, "cohesive_energy_eV_per_atom": 4.77, "band_gap_eV": 1.76, "gap_is_direct": false, "least_direct_gap_eV": 1.84, "density_g_per_cm3": 5.31, "volume_Å3_per_atom": 21.66, "magnetic_order": "none", "formation_energy_with_spin_orbit_eV_per_atom": -1.539, "band_gap_with_spin_orbit_eV": 1.72, "least_direct_gap_with_spin_orbit_eV": 1.77, "dimensions_of_bonding": 3, "is_polar": true, "nearest_neighbours_Å": {"Cu–S": 2.22, "Sb–S": 2.48, "La–S": 2.9}, "neighbours": {"La1": "10 S at 3.09 to 3.33 Å", "La2": "8 S at 2.90 to 3.19 Å and 1 Sb at 3.51 Å", "Cu": "4 S (2 at 2.22 and 2 at 2.39 Å) [CuS₄ tetrahedron, angles 98 to 124°]", "Sb": "4 S (1 at 2.48, 2 at 2.49 and 1 at 2.93 Å) and 1 La at 3.51 Å [SbS₄, all to one side, with angles of 78, 88, 105 and 156°; 2 more S at 3.36 Å]", "S1": "2 Sb at 2.48 and 2.93 Å and 4 La (1 at 2.97, 1 at 3.19 and 2 at 3.33 Å)", "S2": "1 Cu at 2.39 Å, 1 Sb at 2.49 Å (Cu–S–Sb 158°) and 3 La (1 at 3.01, 1 at 3.14 and 1 at 3.21 Å)", "S3": "1 Cu at 2.22 Å and 4 La at 2.90 to 3.20 Å"}, "shortest_distances_of_other_pairs_Å": {"La–Cu": 3.58, "Cu–Sb": 3.86}, "lowest_mixture_of_other_formulas": [{"formula": "La2S3", "space_group": "Pnma", "share_of_atoms": 0.514, "formation_energy_eV_per_atom": -2.517, "structure_is_from": "the Materials Project"}, {"formula": "Cu9Sb4S12", "space_group": "R3", "share_of_atoms": 0.309, "formation_energy_eV_per_atom": -0.347, "structure_is_by_analogy": true}, {"formula": "LaSb3S6", "space_group": "P2_1/m", "share_of_atoms": 0.165, "formation_energy_eV_per_atom": -0.859, "structure_is_from": "OQMD"}, {"formula": "Sb", "share_of_atoms": 0.012}], "energy_above_that_mixture_meV_per_atom": 2}, "measured": ["Measured: band gap 2.06 eV."], "structure": {"cell": {"a": 13.302, "b": 7.603, "c": 7.71}, "sites": [["La", "4a", 0, 0, 0], ["La", "4b", 0.25, 0.1372, 0.387], ["Cu", "4a", 0, 0, 0.5357], ["Sb", "4b", 0.25, 0.6766, 0.2217], ["S", "4b", 0.25, 0.5111, 0.4994], ["S", "8c", 0.1019, 0.6574, 0.8327], ["S", "8c", 0.1044, 0.1815, 0.6717]], "relaxed_in": "r²SCAN", "before_relaxation": {"source": "a calculated one from the Materials Project", "space_group": "Ima2", "cell": {"a": 13.312, "b": 7.564, "c": 7.68}, "sites": [["La", "4a", 0, 0, 0], ["La", "4b", 0.25, 0.1343, 0.3836], ["Cu", "4a", 0, 0, 0.5344], ["Sb", "4b", 0.25, 0.6708, 0.2151], ["S", "4b", 0.25, 0.5081, 0.5009], ["S", "8c", 0.1013, 0.6611, 0.8322], ["S", "8c", 0.1053, 0.1802, 0.6727]]}}, "notes_on_the_results": {"notes": ["Through its 10 S, La1 shares faces with 4 La, edges with 4 La, 4 Cu and 4 Sb, and corners with 6 La. Through its 8 S, La2 shares faces with 6 La and 1 Sb, edges with 2 Cu, and corners with 4 La, 2 Cu and 3 Sb. Through its 4 S, Cu shares edges with 6 La, and corners with 2 La and 2 Sb. Through its 4 S, Sb shares a face with 1 La, edges with 4 La, and corners with 3 La, 2 Cu and 2 Sb (Sb–S–Sb 95°).", "The formation energy is relative to double hcp La, fcc Cu, rhombohedral Sb and orthorhombic S₈.", "The relaxed crystal is itself among the listed phases, one from the Materials Project, and the Materials Project or the COD lists a sample in its space group.", "No moments survive from a start with parallel spins.", "The band gap is indirect, from Γ to a point near k = (0, 0.4, 0). The least direct gap lies at a point near k = (0, 0.33, 0). Here k is in the reciprocal axes of the conventional cell."]}, "run_times": {"relaxation_and_ground_state": ["r²SCAN single point, 3 runs (18 atoms): from 11 s (16 k-points) to 41 s (5×5×5 k-mesh) on 4 vCPUs (AMD EPYC), summing to 80 s.", "r²SCAN relaxation (18 atoms, 3×3×3 k-mesh, 6 steps): 48 s on 4 vCPUs (AMD EPYC).", "r²SCAN single point with band energies (18 atoms, 3×3×3 k-mesh, bands at 31 k-points): 12 s on 16 vCPUs (AMD EPYC).", "r²SCAN single point with band energies, 2 runs (18 atoms, 3×3×3 k-mesh): 18 s (bands at 10 k-points) and 32 s (bands at 27 k-points) on 4 vCPUs (AMD EPYC).", "r²SCAN+SOC single point with band energies (18 atoms, 16 k-points, bands at 12 k-points): 30 s on 16 vCPUs (AMD EPYC).", "Together these used 23 vCPU-minutes."]}}